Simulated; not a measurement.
{"formula": "NH4CsF2", "space_group": "Pnma", "property": "point defect", "of": {"defect": "interstitial H"}, "method": {"name": "r²SCAN supercell at one k-point, searched from several starting structures in PBEsol, corrected for its size, and set against HSE06's band edges", "program": "VASP 6.6.1, with our DFT code for the band edges and the permittivity, and pydefect 0.10.1 for the correction", "known_error": "Hydrogen's levels were 0.07 eV from measured ones on average in eight semiconductors, though in wide gaps it came out deep where a shallow state is also seen; formation energies were 0.5 eV off for Schottky and Frenkel pairs, nearly all in halides, and a like calculation of neutral oxygen vacancies was 0.8 eV off."}, "notes": ["Charges from +1 to −1 were calculated, in a supercell of 128 atoms whose images lie 11.0 Å apart. There, at one mean-value k-point, away from Γ, VASP relaxed 13 defect structures with PBEsol, and then, with r²SCAN, the best at each charge that the defect held. A relaxation stops, often at its first step in the second functional, once it is predicted to gain under 4 meV more in the first or 8 meV in the second, and that gain is counted. One that runs out of steps may have up to 50 meV left. The size correction (after Kumagai and Oba) uses a static permittivity of 6.5 to 9.2 by axis.", "Only its likeliest places were calculated, so a lower one may have been missed. Only the nearest neighbours are listed, so longer bonds may be left out. HSE06 often makes so wide a gap too narrow, by a few tenths of an eV or, in the widest, by over 2 eV, so levels may lie further from one edge or both than is given, and one just inside the true gap may be missed. The edges' error also passes into the formation energies of charged states, and of those with a shallow or localised carrier.", "The remaining notes are on the crystal's structure and ground state.", "The gap in r²SCAN is typically 20 to 30% too narrow, by our tests."], "caution": "Some of these results are doubtful; see the notes after them.", "values": {"host_band_gap_eV": 7.72, "stable_charges": [1, -1], "transition_levels": [{"charges": "+1/-1", "above_valence_band_eV": 5.35, "below_conduction_band_eV": 2.37}], "formation_energy_with_fermi_level_at_valence_band_top_eV": {"+1": -3.99, "-1": 6.71}, "formation_energy_with_fermi_level_in_mid_gap_eV": -0.13, "growth_for_these_energies": {"chemical_potentials_from_elements_at_0_K_eV": {"H": -0.23}, "in_equilibrium_with": ["N₂ gas at 1000 K and 1 bar", "solid CsHF₂ from the Materials Project"]}}, "structure": {"cell": {"a": 7.189, "b": 4.139, "c": 13.622}, "sites": [["Cs", "4c", 0.1084, 0.25, 0.1444], ["N", "4c", 0.3574, 0.25, 0.8934], ["H", "4c", 0.2658, 0.25, 0.8331], ["H", "4c", 0.4895, 0.25, 0.8639], ["H", "8d", 0.1698, 0.545, 0.4361], ["F", "4c", 0.1365, 0.25, 0.7398], ["F", "4c", 0.2593, 0.25, 0.4984]], "relaxed_in": "r²SCAN", "starting_structure": "a calculated one from the Materials Project"}, "ground_state": {"method": "r²SCAN", "program": "our DFT code", "energy_above_hull_meV_per_atom": 0, "magnetic_order": "none"}, "notes_on_the_results": {"notes": ["Aligned by the mean electrostatic potential, HSE06's valence-band top lies 0.97 eV below r²SCAN's, and its conduction-band bottom 0.28 eV above r²SCAN's, whose gap is 6.46 eV with the supercell's settings. Unless it is said below, a deep level stays put while those edges move, so its depth changes by that edge's shift.", "The level (+1/−1) takes more than one electron at once (negative U), and there the charge 0 lies 0.63 eV higher with its electron self-trapped (and its self-interaction taken out).", "At a charge of +1, it has 1 F at 1.02 Å, and 2 H atoms have moved 1.4 to 1.6 Å off their sites. At a charge of −1, it has 1 H at 0.74 Å, and one H atom has moved 1.5 Å towards it.", "By these energies the crystal can't form from F₂, H₂ and N₂ at 1000 K and 1 bar (−1.09 eV for F, −0.71 eV for H and −1.03 eV for N), so the growth that needs the least of those gases is taken, whether or not it is the best. From H₂ gas at 1000 K and 1 bar, whatever else that would form, H⁺ costs −3.51 eV with the Fermi level at the valence-band top.", "These further numbers aren't settled. The distortion that traps the electron costs 4.60 eV, so that its light would peak at 1.37 eV.", "With the Fermi level at the valence-band top, the formation energy is 1.99 eV at a charge of 0. By these runs that charge is never stable.", "Steam and hydrogen's other gaseous compounds are counted only as solids at 0 K, so in a crystal that hydrogen reduces easily the true formation energy is higher. With the Fermi level less than 3.99 eV above the valence-band top, or less than 1.01 eV below the conduction-band bottom, its energy is below zero, so it would form until it had pushed the Fermi level back."]}, "run_times": {"this_property": ["Our DFT code, r²SCAN single point (32 atoms, 24 k-points): 13 s on 4 vCPUs (AMD EPYC).", "Our DFT code, r²SCAN single point (32 atoms, 96 k-points): 8 s on 16 vCPUs (AMD EPYC).", "Our DFT code, HSE06 single point with band energies (32 atoms, 18 k-points, bands at 1 k-point): 39 s on 16 vCPUs (AMD EPYC).", "Our DFT code, r²SCAN single point with band energies (32 atoms, 48 k-points, bands at 4 k-points): 22 s on 4 vCPUs (AMD EPYC).", "Our DFT code, r²SCAN DFPT Γ-point phonons, permittivity and Born charges with their ground state (32 atoms, 24 k-points, further k-points of its own for the field's response): 57 s on 16 vCPUs (AMD EPYC).", "pydefect, finite-size charge corrections, 17 runs: 2 to 6 s each on 4 vCPUs (AMD EPYC), summing to 41 s.", "Its runs, timed or not, include those on the perfect crystal, and any on an element, but not those behind its hull of competing phases."]}}